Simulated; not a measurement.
{"formula": "CsInUBr6", "space_group": "P-31c", "property": "magnetic ground state among collinear orders", "method": {"name": "r²SCAN+U (U = 1 eV on uranium)", "program": "dft", "known_error": "On oxides and halides of Ce and uranium we have tested it on only two measured magnets, which are too few to give its error."}, "notes": ["The moments are spins alone, and a site's is that within a sphere whose radius is about 0.4 of its atom's shortest bond.", "The values with spin–orbit coupling rest on a further run, with no atom moved and the spins started along c. All the others leave it out. A small change in an actinide's spin doesn't show that the coupling matters little.", "The moments on uranium are the spins alone, without the orbital moment, which opposes the spin and is usually as large or larger. The real moments on uranium, and their order, may be quite different, or they may vanish.", "In our tests on UO₂, CeO₂ and CeF₃, the gap in r²SCAN+U was about 1 to 3 eV too narrow (against the measured gaps in Chen and Kaltsoyannis, J. Phys. Chem. C 126, 11426, 2022; Lukens et al., Chemical Science, 2023; and Itoh et al., Journal of Luminescence, 2009).", "With spin–orbit coupling a gap in r²SCAN+U is usually too narrow, so it needn't be nearer the real one than the gap without."], "caution": "Some of these results are doubtful; see the notes after them.", "structure": {"cell": {"a": 8.125, "c": 14.422}, "sites": [["Cs", "2b", 0, 0, 0], ["In", "2c", "1/3", "2/3", 0.25], ["U", "2d", "2/3", "1/3", 0.25], ["Br", "12i", 0.0434, 0.397, 0.6373]], "relaxed_in": "r²SCAN+U (U = 1 eV on uranium)", "starting_structure": "a calculated one from the Alexandria database"}, "values": {"magnetic_order": "ferromagnetic", "kind_of_order_is_decided_in_this_method": false, "net_moment_μB_per_formula_unit": 2.0, "magnetisation_T": 0.057, "site_moments_μB": {"U": 1.98}, "with_spin_orbit": {"sizes_of_spin_moments_μB": {"U": 1.86}, "net_spin_moment_μB_per_formula_unit": 1.9}, "without_it_on_the_same_k_points": {"sizes_of_spin_moments_μB": {"U": 1.98}, "net_spin_moment_μB_per_formula_unit": 2.0}, "list_of_orders": [{"order": "spins opposed in 2/3 of the U–U pairs at 8.13 Å and half at 8.60 Å", "energy_meV_per_magnetic_atom": -0.1}, {"order": "spins opposed in 2/3 of the U–U pairs at 8.13 Å and 2/3 at 8.60 Å", "energy_meV_per_magnetic_atom": -0.1}, {"order": "spins opposed in 2/3 of the U–U pairs at 8.13 Å and 1/3 at 8.60 Å", "energy_meV_per_magnetic_atom": -0.1}, {"order": "parallel spins", "energy_meV_per_magnetic_atom": 0}]}, "ground_state": {"method": "r²SCAN+U", "program": "dft", "energy_above_hull_meV_per_atom": 67}, "notes_on_the_results": {"notes": ["By their coarse meshes of k-points, the list's energies can be several meV off.", "The magnetic order is undecided, since the lowest states are too close to rank with confidence. One of them has opposed spins and no net moment, and the values are for another. The spins lie 8.1 Å or more apart and hardly couple, so they would be paramagnetic at all but the lowest temperatures.", "This is the lowest state found from seven collinear starts. The list's distances and energies, per U, are from rougher runs with fewer k-points, on the structure relaxed from parallel spins. The differences below zero are too small for those runs to tell, and the lowest had no final run. In the rougher runs, an opposed order at −0.1 meV per U has a gap in r²SCAN+U that is 0.07 eV wider than parallel spins'. The list leaves out further states, from 0.0 up.", "The electrons with a U may settle in several states, and this is the lowest that a search found in this cell. A run that starts from free atoms' orbitals, with high parallel spins, ends instead in a metal. That lies 46 meV per atom above the lowest state that a search of the orbitals finds, with both on a starting guess that a learned potential had relaxed and DFT hadn't."]}}